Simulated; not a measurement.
{"formula": "Dy3FeGaSe7", "space_group": "P6_3", "property": "band gap", "method": {"name": "HSE06, without phonons or spin–orbit coupling", "program": "our DFT code", "known_error": "In our tests on 44 magnetic insulators of 3d metals, HSE06 missed the measured gap, mostly an edge of absorption, by 0.7 eV on average, and was usually too wide."}, "notes": ["Real 4f levels can lie within the gap, and absorb light below it.", "HSE06 can open a false gap in a magnetic chalcogenide, pnictide or intermetallic compound of V, Cr, Fe, Co or Ni that is really a metal, or make a real gap far too wide: in one of our tests three times the measured one.", "The remaining notes are on the crystal's structure and ground state.", "Dy is calculated as trivalent, with its 4f electrons held in the core, so their moment and levels are left out. Its PAW file is pslibrary's, regenerated with an added f projector that was set by agreement with VASP.", "r²SCAN can choose the wrong magnetic order, or give one to a crystal that really has none."], "caution": "The crystal's structure or ground state is in some doubt; see the notes after the results.", "structure": {"cell": {"a": 10.021, "c": 6.445}, "sites": [["Dy", "6c", 0.1575, 0.3766, 0], ["Fe", "2a", 0, 0, 0.3306], ["Ga", "2b", "1/3", "2/3", 0.422], ["Se", "2b", "1/3", "2/3", 0.7917], ["Se", "6c", 0.0853, 0.5653, 0.2644], ["Se", "6c", 0.1065, 0.2415, 0.5894]], "relaxed_in": "r²SCAN", "starting_structure": "a measured one from the Crystallography Open Database"}, "values": {"band_gap_eV": 2.33, "gap_type": "indirect", "valence_top_at": "M", "conduction_bottom_at": "L", "least_direct_gap_eV": 2.48, "least_direct_gap_at": "A"}, "ground_state": {"method": "r²SCAN", "program": "our DFT code", "energy_above_hull_meV_per_atom": 37, "band_gap_eV": 0.72, "magnetic_order_without_4f_moments": "antiferromagnetic"}, "notes_on_the_results": {"notes": ["The remaining notes are on the crystal's structure and ground state.", "A distortion to a lower symmetry strains the crystal by up to 0.5% and shifts atoms by up to 0.04 Å, which is averaged out in the structure that is given."]}, "run_times": {"this_property": ["Our DFT code, HSE06 single point with band energies (24 atoms, 18 k-points, bands at 7 k-points, spin-polarised): 29 min on 32 vCPUs (AMD EPYC)."]}}